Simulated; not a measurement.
{"formula": "K2SmYO4", "space_group": "P2/m", "property": "band gap", "method": {"name": "HSE06, without phonons or spin–orbit coupling", "program": "our DFT code", "known_error": "In our tests on crystals other than halides to which it gave 4 to 6 eV, HSE06 missed 14 measured band gaps by 0.4 eV on average, nearly always too narrow, and 28 edges of absorption by as much, either way."}, "notes": ["Real 4f levels can lie within the gap, and absorb light below it.", "Coordinates of k are in the reciprocal axes of the conventional cell.", "The remaining notes are on the crystal's structure and ground state.", "Sm is calculated as trivalent, with its 4f electrons held in the core, so their moment and levels are left out. Its PAW file is pslibrary's, regenerated with an added f projector that was set by agreement with VASP.", "Sm's empty 4f level may really lie below the conduction band, and narrow the gap."], "structure": {"cell": {"a": 6.077, "b": 3.508, "c": 6.531, "beta": 108.06}, "sites": [["K", "1a", 0, 0, 0], ["K", "1e", 0.5, 0.5, 0], ["Sm", "1f", 0, 0.5, 0.5], ["Y", "1g", 0.5, 0, 0.5], ["O", "2m", 0.2358, 0, 0.6893], ["O", "2n", 0.2764, 0.5, 0.3125]], "relaxed_in": "r²SCAN", "starting_structure": "a calculated one from the Alexandria database"}, "values": {"band_gap_eV": 5.38, "gap_type": "indirect, but nearly direct", "valence_top_at": "Γ", "conduction_bottom_at": "zone-boundary point k = (0.5, 0.5, −0.5)", "least_direct_gap_eV": 5.4, "least_direct_gap_at": "Γ"}, "ground_state": {"method": "r²SCAN", "program": "our DFT code", "energy_above_hull_meV_per_atom": 4, "band_gap_eV": 4.32, "magnetic_order_without_4f_moments": "none"}, "run_times": {"this_property": ["Our DFT code, HSE06 single point with band energies (8 atoms, 48 k-points, bands at 5 k-points): 63 s on 16 vCPUs (Intel Xeon)."]}}